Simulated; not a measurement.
{"formula": "AsO2", "space_group": "P2_1/m", "property": "band gap under pressure", "method": {"name": "r²SCAN+rVV10, from cells of slightly less and more volume with the shape and atoms relaxed, at 0 K", "program": "dft", "known_error": "In our tests of r²SCAN on nine mostly stiff crystals without moments, the gap's dE/d ln V was on average 1.0 eV from the measured one and its dE/dP 7 meV per GPa, though a soft crystal's error per GPa can be many times that."}, "notes": ["Its molecules, chains or layers are only weakly bound to one another, so the modulus, and any slope per GPa, is rough.", "The remaining notes are on the crystal's structure and ground state.", "The gap in r²SCAN+rVV10 is typically 20 to 30% too narrow, by our tests."], "caution": "Some of these results are doubtful; see the notes after them.", "structure": {"cell": {"a": 4.611, "b": 6.761, "c": 5.31, "beta": 91.56}, "sites": [["As", "2e", 0.208, 0.25, 0.21], ["As", "2e", 0.7121, 0.25, 0.6156], ["O", "2e", 0.3454, 0.25, 0.5373], ["O", "2e", 0.8387, 0.25, 0.3121], ["O", "4f", 0.2058, 0.5519, 0.2124]], "relaxed_in": "r²SCAN+rVV10", "starting_structure": "a calculated one from the Alexandria database"}, "values": {"gap_slope_with_pressure_meV_per_GPa": 15.4, "gap_slope_with_log_volume_eV": -0.44, "least_direct_gap_slope_with_log_volume_eV": -0.44, "hydrostatic_bulk_modulus_GPa": 28.8}, "ground_state": {"method": "r²SCAN+rVV10", "program": "dft", "energy_above_hull_meV_per_atom": 33, "band_gap_eV": 4.02, "magnetic_order": "none"}, "notes_on_the_results": {"notes": ["With 2% less and more volume (steps of 0.02 in ln V), and the shape and atoms relaxed, the pressure changes by +0.64 and −0.52 GPa, which is a bulk modulus of 28.8 GPa. Each 1% of volume changes a by 0.31%, b by 0.10% and c by 0.60%, and the angles too.", "The r²SCAN+rVV10 gap changes by +10 meV when squeezed and by −8 meV when stretched, so dE/d ln V is −0.44 eV and dE/dP is 15.4 meV per GPa.", "The least direct gap changes by +9 meV when squeezed and by −9 meV when stretched, so its dE/d ln V is −0.44 eV and its dE/dP is 15.4 meV per GPa.", "A small strain leads to a lower energy, so the structure may be unstable, and these results are for it with its symmetry kept.", "A slope of under 1 eV in the volume is within the method's error, so even its sign is unsure.", "The remaining notes are on the crystal's structure and ground state.", "The crystal lies 33 meV per atom above another structure of this formula, a measured one (COD 9007637) in space group Pnma."]}, "run_times": {"this_property": ["r²SCAN+rVV10 relaxation in a fixed cell, 9 runs (12 atoms, 224 k-points): from 9 s (2 steps) to 26 s (7 steps) on 16 vCPUs, summing to 2.2 min.", "r²SCAN+rVV10 single point with band energies, 3 runs (12 atoms, 60 k-points, bands at 79 k-points): 6 s each on 16 vCPUs (AMD EPYC), summing to 18 s.", "Together these used 39 vCPU-minutes."]}}